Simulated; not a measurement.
{"formula": "Ga2S3", "space_group": "Imm2", "property": "point defect", "of": {"defect": "Zn on Ga's site"}, "method": {"name": "r²SCAN supercell at one k-point, searched from several starting structures in PBEsol, corrected for its size, and set against HSE06's band edges", "program": "VASP 6.6.1, with our DFT code for the band edges and the permittivity, and pydefect 0.10.1 for the correction", "known_error": "Twenty-four acceptors' levels were 0.26 eV from measured ones on average, and mostly too deep, and localised holes were up to 0.8 eV too deep; formation energies were 0.5 eV off for Schottky and Frenkel pairs, nearly all in halides, and a like calculation of neutral oxygen vacancies was 0.8 eV off."}, "notes": ["Charges from +1 to −1 were calculated, in a supercell of 50 atoms whose images lie 11.1 Å apart. There, at one mean-value k-point, away from Γ, VASP relaxed seven defect structures with PBEsol, and then, with r²SCAN, the best at each charge that the defect held. A relaxation stops, often at its first step in the second functional, once it is predicted to gain under 4 meV more in the first or 8 meV in the second, and that gain is counted. One that runs out of steps may have up to 50 meV left. The size correction (after Kumagai and Oba) uses a static permittivity of 7.8 to 11.1 by axis.", "The remaining notes are on the crystal's structure and ground state.", "The gap in r²SCAN is typically 20 to 30% too narrow, by our tests."], "caution": "Some of these results are doubtful; see the notes after them.", "values": {"host_band_gap_eV": 2.58, "stable_charges": [0, -1], "further_charges_may_be_stable": true, "transition_levels": [{"charges": "0/-1", "above_valence_band_eV": 0.82, "below_conduction_band_eV": 1.76, "kind": "hole localised at the defect"}], "formation_energy_with_fermi_level_at_valence_band_top_eV": {"0": 0.64, "-1": 1.46}, "formation_energy_with_fermi_level_in_mid_gap_eV": 0.17, "growth_for_these_energies": {"favours_the_defect": "most", "chemical_potentials_from_elements_at_0_K_eV": {"Zn": -2.19, "Ga": -2.02}, "in_equilibrium_with": ["elemental S", "solid ZnGa₂S₄ from the Materials Project"]}, "unpaired_electrons": {"0": 1, "-1": 0}, "capture_of_a_carrier": {"charge_before": 0, "captures": "electron", "zero_phonon_line_eV": 1.76, "relaxation_energy_eV": 0.58, "mean_phonon_energy_meV": 29, "huang_rhys_factor": 19.9, "classical_barrier_to_nonradiative_capture_eV": 0.6, "emission_peak_if_radiative_eV": 1.18, "emission_width_at_300_K_eV": 0.43}}, "structure": {"cell": {"a": 3.677, "b": 11.139, "c": 5.365}, "sites": [["Ga", "4d", 0, 0.1592, 0], ["S", "2a", 0, 0, 0.2434], ["S", "4d", 0, 0.3337, 0.236]], "relaxed_in": "r²SCAN", "starting_structure": "a calculated one from the Alexandria database"}, "ground_state": {"method": "r²SCAN", "program": "our DFT code", "energy_above_hull_meV_per_atom": 0, "magnetic_order": "none"}, "notes_on_the_results": {"notes": ["Aligned by the mean electrostatic potential, HSE06's valence-band top lies 0.43 eV below r²SCAN's, and its conduction-band bottom 0.20 eV above r²SCAN's, whose gap is 1.95 eV with the supercell's settings. Unless it is said below, a deep level stays put while those edges move, so its depth changes by that edge's shift.", "At the level (0/−1) the hole is localised on a pair of S that were 3.71 Å apart. Its energy is taken from the orbital that it empties, in the distorted cell with that orbital filled, since r²SCAN would spread it out, and moves with the valence-band top from r²SCAN to HSE06. It isn't known whether the defect can turn positive, since no starting structure put a second hole into the first one's distortion.", "At a charge of −1, it has 4 S at 2.23 to 2.36 Å, where Ga had 4 S at 2.20 to 2.32 Å. At a charge of 0 the defect has the localised hole. It is shared by two S, which close from 3.71 to 3.14 Å and hold 53% and 26% of its orbital.", "At a charge of 0 the defect can capture an electron from the conduction-band bottom, which frees 1.76 eV. The atoms then move, by 3.7 amu^½ Å in mass-weighted distance, and give 0.58 eV to phonons, so the emission peaks at 1.18 eV. Of that relaxation, 0.14 eV is the correction for the cell's size, mostly for the ions' polarisation beyond it. The motion and its forces are only those within the cell. By the forces that set off that motion, the phonons' mean energy is 29 meV, and so the Huang–Rhys factor is 20. That makes the band 0.31 eV wide at half its height in the cold, and 0.43 eV at 300 K. The two states' parabolas cross 0.60 eV up, which is the classical barrier to capture without light. Any error in HSE06's gap passes into these energies. Stiff modes rule the phonons' mean energy, so the Huang–Rhys factor is a lower bound. In our tests in GaN, this method's emission peaks were 0.15 to 0.9 eV too low.", "With the Fermi level less than 1.12 eV below the conduction-band bottom its energy is below zero, so it would form until it had pushed the Fermi level back.", "Only the nearest neighbours are listed, so longer bonds may be left out. HSE06 often makes so wide a gap too narrow, by a few tenths of an eV or, in the widest, by over 2 eV, so levels may lie further from one edge or both than is given, and one just inside the true gap may be missed. The edges' error also passes into the formation energies of charged states, and of those with a shallow or localised carrier.", "Another form of this crystal is 3 meV per atom lower, so this one may be unstable to a distortion that this supercell can't hold."]}, "run_times": {"this_property": ["Our DFT code, r²SCAN single point (5 atoms, 72 k-points): 5 s on 4 vCPUs (AMD EPYC).", "Our DFT code, HSE06 single point with band energies (5 atoms, 72 k-points, bands at 2 k-points): 21 s on 16 vCPUs (AMD EPYC).", "Our DFT code, r²SCAN single point with band energies (5 atoms, 243 k-points, bands at 4 k-points): 7 s on 4 vCPUs (AMD EPYC).", "Our DFT code, r²SCAN DFPT Γ-point phonons, permittivity and Born charges with their ground state (5 atoms, 128 k-points, further k-points of its own for the field's response): 19 s on 16 vCPUs (AMD EPYC).", "pydefect, finite-size charge corrections, 13 runs: 2 to 3 s each on 4 vCPUs, summing to 28 s.", "Its runs, timed or not, include those on the perfect crystal, and any on an element, but not those behind its hull of competing phases."]}}